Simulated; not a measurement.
{"formula": "TaFe2Ni", "space_group": "P4/mmm", "property": "magnetic ground state among collinear orders", "method": {"name": "r²SCAN", "program": "dft", "known_error": "On metals of V to Ni other than oxides and halides in our tests, it told rightly whether a magnet has a net moment or is an antiferromagnet in 82 of 96, made strong magnets' net moments 14% too large on average, and gave moments to 13 of 22 that have no magnetic order. Its competing phases and elements may have used any of our builds. Put on one zero, their energies agreed within 0.13 meV per atom in nine of ten, but about one magnetic run in fifty ended in another state."}, "notes": ["The moments are spins alone, and a site's is that within a sphere whose radius is about 0.4 of its atom's shortest bond.", "The values with spin–orbit coupling rest on a further run, with no atom moved and the spins started along c. All the others leave it out.", "Moments that are too large can reverse the polarisation's sign, as they do in iron.", "r²SCAN puts the magnetic metals Cr, Fe and Co too low in energy beside many of their compounds, so one that has been made can seem unstable, most of all where that element is among its competing phases.", "In our tests r²SCAN made most magnetic metals' net moments too large, a few by over half. A weak moment can be several times too large, and even a large one may not be real."], "caution": "Some of these results are doubtful; see the notes after them.", "values": {"magnetic_order": "ferromagnetic", "kind_of_order_is_decided_in_this_method": true, "net_moment_μB_per_formula_unit": 2.88, "magnetisation_T": 0.67, "site_moments_μB": {"Ta": -0.5, "Fe": 2.02, "Ni": -0.16}, "spin_polarisation_at_fermi_level_percent": -92, "with_spin_orbit": {"sizes_of_spin_moments_μB": {"Ta": 0.49, "Fe": 2.02, "Ni": 0.15}, "net_spin_moment_μB_per_formula_unit": 2.91}, "without_it_on_the_same_k_points": {"sizes_of_spin_moments_μB": {"Ta": 0.5, "Fe": 2.02, "Ni": 0.16}, "net_spin_moment_μB_per_formula_unit": 2.88}, "list_of_orders": [{"order": "parallel spins", "energy_meV_per_magnetic_atom": 0}, {"order": "spins opposed in none of the Fe–Fe pairs at 2.58 Å, none at 3.65 Å and half at 3.75 Å", "energy_meV_per_magnetic_atom": 66}, {"order": "spins opposed in none of the Fe–Fe pairs at 2.58 Å, none at 3.65 Å and all at 3.75 Å", "energy_meV_per_magnetic_atom": 118}, {"order": "spins opposed in half of the Fe–Fe pairs at 2.58 Å, half at 3.65 Å and none at 3.75 Å", "energy_meV_per_magnetic_atom": 145}, {"order": "spins opposed in all of the Fe–Fe pairs at 2.58 Å, none at 3.65 Å and none at 3.75 Å", "energy_meV_per_magnetic_atom": 206}]}, "structure": {"cell": {"a": 3.647, "c": 3.743}, "sites": [["Ta", "1a", 0, 0, 0], ["Fe", "2e", 0, 0.5, 0.5], ["Ni", "1c", 0.5, 0.5, 0]], "relaxed_in": "r²SCAN", "starting_structure": "a calculated one from the Alexandria database"}, "ground_state": {"method": "r²SCAN", "program": "dft", "energy_above_hull_meV_per_atom": 122}, "notes_on_the_results": {"notes": ["By their coarse meshes of k-points, the list's energies can be several meV off.", "The polarisation is averaged over about 0.1 eV, and is negative since it favours the minority spin.", "The opposed moments on Ta are too small to count in the order's name, and over 0.5 μB they would make it ferrimagnetic.", "This is the lowest state found from 17 collinear starts. The list's distances and energies, per Fe, are from rougher runs with fewer k-points, on the structure relaxed from parallel spins. With the two compared states relaxed and with the full k-points, the best other state of short period (spins opposed in none of the pairs at 2.58 Å, none at 3.65 Å and all at 3.75 Å) lies 107 meV per Fe higher. An order that turns over less often, as with two layers up and two down, or unevenly, as with one spin in four, lies closer to parallel spins, at +59 meV per Fe with the full k-points, but isn't counted as the best other state. The list leaves out further states, from +167 up."]}}